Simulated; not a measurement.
{"formula": "Pd8Cu2Se", "space_group": "Immm", "property": "plasma frequency and Fermi velocity", "method": {"name": "r²SCAN", "program": "The DFT code and BoltzTraP2 26.3.1", "known_error": "In our tests on 28 metals, its plasma frequencies missed the measured ones by 13% in the median and were mostly too high, most of all in the magnets Fe and FeSn, at 1.7 and 2.6 times the measured."}, "notes": ["BoltzTraP2 interpolated the bands from 1014 irreducible k-points. The sums over the Fermi surface are at 300 K, without spin–orbit coupling. The plasma frequency is Drude's, unscreened. All electrons are taken to have one mean free path λ, which isn't calculated. Correlations that make electrons heavier are left out."], "values": {"plasma_frequency_eV": 3.66, "rms_fermi_velocity_1e5_m_per_s": 3.68, "resistivity_times_mean_free_path_1e-16_ohm_m2": 15.2, "lowest_plasma_frequency_eV": 3.42, "highest_plasma_frequency_eV": 3.92, "resistivity_times_mean_free_path_along_best_axis_1e-16_ohm_m2": 14.7, "resistivity_times_mean_free_path_along_worst_axis_1e-16_ohm_m2": 15.6}, "structure": {"cell": {"a": 4.448, "b": 5.598, "c": 13.264}, "sites": [["Pd", "4g", 0, 0.2588, 0], ["Pd", "4i", 0, 0, 0.1836], ["Pd", "8l", 0, 0.24, 0.3555], ["Cu", "4j", 0.5, 0, 0.3177], ["Se", "2b", 0, 0.5, 0.5]], "relaxed_in": "r²SCAN", "starting_structure": "a calculated one from the Alexandria database"}, "ground_state": {"method": "r²SCAN", "program": "dft", "energy_above_hull_meV_per_atom": 59, "magnetic_order": "none"}, "notes_on_the_results": {"notes": ["The plasma frequency is 3.92 eV along c, 3.61 along b and 3.42 along a, with a root mean square of 3.66. On their own k-mesh, these sums have 0.57 states per eV and atom at the Fermi level.", "The resistivity times λ is 14.7 × 10⁻¹⁶ Ω m² along c, 15.2 along a and 15.6 along b, with a harmonic mean of 15.2.", "The remaining notes are on the crystal's structure and ground state.", "The crystal's relaxation began in space group C2/m with 11 atoms in the primitive cell, and ended within 0.03 Å of the higher symmetry of space group Immm."]}, "run_times": {"this_property": ["r²SCAN single point with band energies, 6 runs (11 atoms, 315 k-points): from 10 s (bands at 137 k-points) to 39 s (bands at 507 k-points) on 16 vCPUs, summing to 2.4 min.", "BoltzTraP2, band interpolation and Boltzmann transport, 3 runs (11 atoms): from 5 s (8 bands, 137 irreducible k-points) to 7 s (9 bands, 1,014 irreducible k-points) on 4 vCPUs (AMD EPYC), summing to 17 s.", "Together these used 40 vCPU-minutes."]}}